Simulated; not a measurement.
{"formula": "RhAuIn2", "space_group": "P4/mmm", "property": "Mössbauer parameters", "of": {"nucleus": "197Au"}, "method": {"name": "r²SCAN", "program": "dft", "known_error": "Those of linear gold(I) were 11 to 38% too small, and those of square-planar gold(III) up to 1.9 mm/s off, most of all where the measured one is near zero."}, "notes": ["Spin–orbit coupling is left out, which can move the gradients at and beside Au and In. In our tests it moved some heavy elements' by next to nothing, and Bi's in Bi₂Se₃ by over half.", "The line was fitted to shifts from −1.47 to +2.45 mm/s, so one outside that range may be further off."], "values": {"sites": {"Au": {"isomer_shift_mm_per_s": null, "quadrupole_splitting_mm_per_s": 0.52, "Vzz_1e21_V_per_m2": 4.89, "asymmetry": 0, "Vzz_axis": "along c"}}}, "structure": {"cell": {"a": 3.188, "c": 7.122}, "sites": [["Rh", "1a", 0, 0, 0], ["Au", "1b", 0, 0, 0.5], ["In", "2h", 0.5, 0.5, 0.2296]], "relaxed_in": "r²SCAN", "starting_structure": "a calculated one from the Alexandria database"}, "ground_state": {"method": "r²SCAN", "program": "dft", "energy_above_hull_meV_per_atom": 104, "magnetic_order": "none"}, "notes_on_the_results": {"notes": ["The parameters are for atoms at rest. Velocities are for the γ ray of 77.3 keV. The splitting has the sign of eQVzz, for the ground level's tabulated quadrupole moment Q of +547 mb (Stone, IAEA, INDC(NDS)-0833, 2021).", "At Au the isomer shift comes out as +2.58 mm/s.", "By Löwdin's projections in the DFT code, Au's d orbitals hold 9.67 electrons, and dxy + dx²−y² − (dxz + dyz)/2 − dz² is +0.02, with z along the axis of Vzz. These counts move charge from anions to cations, so they compare only between sites with like neighbours, and to about 0.03 electron. A positive imbalance makes Vzz more positive, but uneven p orbitals, which aren't counted, often outweigh it.", "The isomer shift is against a source in Pt, from the density at the nucleus by a straight line that is fitted to the measured shifts of 12 sites. It misses those by nearly a fifth of their range, so the shift isn't given as a value."]}, "run_times": {"this_property": ["r²SCAN single point with electric field gradients (4 atoms, 13,750 k-points): 52 s on 4 vCPUs (Intel Xeon).", "r²SCAN single point with electric field gradients on a coarser k-mesh as a check (4 atoms, 5,184 k-points): 34 s on 4 vCPUs (Intel Xeon).", "r²SCAN single point (4 atoms, 2,890 k-points): 30 s on 4 vCPUs (Intel Xeon).", "Together these used 7.7 vCPU-minutes."]}}